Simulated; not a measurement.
{"title": "Selective deposition: binding and first reactions of AlMe₃ [trimethylaluminium] on bare Mo(110)", "notation": "A star marks what is bound to the surface. Me is methyl.", "series": [{"series": "Selective deposition: AlMe₃ [trimethylaluminium] on each surface", "what_changes": "the surface"}, {"series": "Selective deposition: each precursor on bare Mo(110)", "what_changes": "the precursor"}], "method": {"slab": "The slab was cut from the bulk crystal, with 4 atomic layers. The lowest 2 are held at the bulk's places. For this record DFT relaxed all but the 32 held atoms of the slab's 64 (Mo₆₄), in a periodic cell of 10.89 by 10.89 Å at 109° (1.12 nm²) that is 27.5 Å high.", "dft": "Plane-wave PAW DFT, with a cutoff of 510 eV (around which the plane waves fade out), a 3×3 mesh of k-points centred on Γ, Gaussian smearing of 0.2 eV and a dipole correction. Each gas is one molecule in a box, at the same cutoff. Structures were converged on r²SCAN+rVV10's own forces, to 0.03 eV/Å unless a doubt says otherwise, by our optimiser, in which a learned potential only chooses the next point. Each energy is then a single point with a search for lower electronic states, magnetic ones included. The values in optB88-vdW, rev-vdW-DF2 and RPBE are such single points on r²SCAN+rVV10's structures, and not those methods' own minima or saddles. RPBE has no dispersion term, so can put a state that dispersion binds, as it does a large adsorbed molecule, far too high.", "search_for_poses": "Poses of the whole molecule were proposed by the learned potential PET-MAD-S 1.6.0 and another learned potential, from 240 starts and by brief heating. DFT relaxed 5 of the lowest. The bound state is the lowest that stayed whole, of those and of the reactions' own starts, and a lower one may exist.", "search_for_reactions": "The sorts of reaction were chosen by rule, from the molecule's groups and the face's sites. Each was searched with the potential PET-MAD (PET-MAD-S 1.6, learned from r²SCAN without spin), with D3(BJ) added, from many docked starts at a few sites of each kind and from the lowest poses, by climbing from half-made bonds and by driving them. DFT followed the likeliest paths of the likeliest sorts, going by their tops and by how firmly their products are held. A product is its own path's, and a lower one may lie at another site. A saddle has a negative curvature in DFT, and was followed down on both sides. No barrier was searched for between the gas, the bound state and a path's own start. A lower path, or another reaction altogether, may exist.", "warnings": "The optimiser's points go through the program's interface for dynamics, which can warn of a trajectory's energy whenever the search jumps to an unrelated structure. A real change of electronic state at a given structure shows against its single point, and is then listed as a doubt.", "states": "All of these are r²SCAN+rVV10's, unless a key names another method. An atom's number is its place in the cell, and a bonded neighbour is any atom within about 1.3 times the sum of the covalent radii, which at a saddle can be a mere contact. Energies count from the surface before the step, with any arriving gas far away. An imaginary wavenumber is from DFT's curvature along a direction that the optimiser's model gave, so its size is a lower limit. Bader's charges are left out where their basins were doubtful, and on a slab with covalent bonds between like atoms, where their signs can mislead. Löwdin's are on another scale, and are too positive by the electrons that their orbitals miss, as their mean shows. Where a molecule has no bound empty level, its LUMO is a state of its box. A d band's centre is taken from 10 eV below the Fermi level to 5 eV above. The dipole is the whole cell's, and is positive where its positive end is on top. Positions are those of the molecule and the atoms that hold it, with the vacuum along +z."}, "known_errors": ["This method's transition states missed our check against measurements: r²SCAN+rVV10 put 18 of 19, mostly of small molecules on silicon and metals, lower against the gas than experiments do, and was off by 0.38 eV on average (76% of their mean size, or 3.7 decades in a rate at 250 °C), and rev-vdW-DF2 by 0.30 eV (59%). A second check judged r²SCAN+rVV10's mean errors by pass marks that we fixed beforehand. Its measurements are mostly of small molecules, and its desorptions mostly of weakly bound ones, near 200 K. The 55 free-energy barriers to desorption from metals were 22% off, mostly too high, which passes, but is no better than guessing one value for all (rev-vdW-DF2 was 30% off, mostly too low, and misses). Without Au and Ag r²SCAN+rVV10's error is 32%, which would miss. The 31 on bare oxides and graphite were 18% off, which passes (rev-vdW-DF2 was 29% off, and misses). The 20 prefactors of desorption were 1.5 decades off, mostly too high, which only just passes, but is no better than guessing one value for all. The 16 free-energy barriers to a first reaction on metals were 26% off, mostly too low, which misses (rev-vdW-DF2 was 26% off, mostly too low, and misses). The 14 free-energy barriers to a layer's decomposition on metals were 51% off, mostly too high, which misses, and is no better than guessing one value for all (rev-vdW-DF2 was 50% off, and misses). The worst was four times too high, in a perfect layer that left its fragments no free site, and 3 more layers gave no value. The 10 chances that a precursor reacts at a collision were 4.2 decades off, too high in 8, which misses, and is no better than guessing one value for all (rev-vdW-DF2 was 4.0 decades off, too high in 8, and misses). About half of those references are our estimates from the dose that saturates a face, whereas the calculation is for its best site. The 12 chances that H₂ or CH₄ reacts at a collision with a metal were 1.6 decades off, too high in 12, which passes (rev-vdW-DF2 was 1.0 decades off, too high in 10, and passes). The 43 full layers' densities were 27% off, which misses. On metals the outcome was right for 42 of 43 molecules that react on heating, and 18 of 27 that leave whole, which misses. Another 5 of its slowest cases hadn't ended. No rate was checked for a precursor of Mo, Ru or Hf, on a native oxide, or for any precursor on a layer.", "In r²SCAN+rVV10, 39 bound states moved by 0.02 eV on average (1% of the binding), and by 0.2 eV at most. The tops of 34 fastest reactions moved by 0.11 eV (11% of the barrier): four were lower by 0.1 to 0.5 eV, and three were higher, the worst by 0.8 and 1.2 eV. Once a slower reaction's top fell by 0.5 eV, which made it the fastest. Both searches share their potentials and their rules for sites, so they can miss the same path.", "Outside the rates, energies are electronic ones, extrapolated to no smearing, with no zero-point, thermal or entropy terms and no spin–orbit coupling. They hold for this slab and coverage, and the slab's size wasn't varied for this case.", "The face is one ideal slab, without steps, defects or impurities other than any that its description names, and it carries one such molecule in each cell.", "These are calculated steps on ideal slabs, and no forecast of whether or where a film grows, even where the methods agree. A rule that we built on such steps called 22 of 50 published cases of selective deposition rightly (44%), where always saying “no selectivity” gets 25."], "doubts": ["Some of these results are doubtful; see the notes after them."], "binding": {"value": {"quantity": "adsorption energy, which is negative where it binds. With its sign turned it's the barrier to desorption, if none lies in the way of adsorption", "eV": {"r²SCAN+rVV10": -2.16, "optB88-vdW": -1.76, "rev-vdW-DF2": -1.85, "RPBE": -0.56}, "agreement": "The slab's 3 methods with dispersion agree on the sign, and span 0.40 eV, or 19% of r²SCAN+rVV10's value. RPBE, without dispersion, has the same sign as r²SCAN+rVV10."}, "relaxed_poses_above_the_lowest_in_r²SCAN+rVV10_eV": "0.00 (it reacted), 0.76 (it reacted), 1.21, 1.21, 1.29. These are the relaxations' own energies, before any search for a lower magnetic state.", "held_by": "3 bonds between its Al and the face's Mo and 3 bonds between its C and the face's Mo", "shortest_distances_Å": {"its Al to the face's Mo": 2.7, "its C to the face's Mo": 2.56}, "its_most_stretched_bond": "Al–C, by 3%", "states": {"the surface alone": {"bonded_neighbours_Å": {"Mo52": "10 Mo at 2.65 to 3.14", "Mo64": "10 Mo at 2.65 to 3.15"}, "bader_charges_e": {"Mo52": -0.07, "Mo64": -0.07}, "loewdin_charges_e": {"Mo52": 0.08, "Mo64": 0.08, "mean of all atoms": 0.12}, "work_function_eV": 4.74, "d_band_centres_from_the_fermi_level_eV": {"Mo52": -0.34, "Mo64": -0.34}, "dipole_e_Å": 0.08}, "the free molecule": {"bonded_neighbours_Å": {"Al65": "C66 1.95, C70 1.95, C74 1.95"}, "bader_charges_e": {"Al65": 2.35}, "loewdin_charges_e": {"Al65": 1.21, "mean of all atoms": 0.03}, "homo_lumo_gap_eV": {"r²SCAN+rVV10": 5.74}}, "the bound molecule": {"bonded_neighbours_Å": {"Mo52": "H68 2.17, C66 2.56, Al65 2.70, 10 Mo at 2.72 to 3.17", "Mo64": "C70 2.64, 10 Mo at 2.70 to 3.24, Al65 2.72", "Al65": "C70 2.00, C74 2.00, C66 2.02, Mo52 2.70, Mo64 2.72, Mo49 2.72"}, "loewdin_charges_e": {"Mo52": 0.22, "Mo64": 0.2, "Al65": 0.57, "mean of all atoms": 0.1}, "work_function_eV": 4.04, "dipole_e_Å": 0.49}}, "vibrations": {"method": "r²SCAN+rVV10, harmonic, with imaginary wavenumbers written as negative", "moving_atoms": "C3H9Al", "zero_point_energy_less_the_reactants_eV": -0.01, "wavenumbers_per_cm": [3086, 3086, 3084, 3011, 3010, 3010, 2679, 2677, 2606, 1426, 1419, 1417, 1348, 1343, 1328, 1246, 1236, 1234, 669, 660, 656, 606, 594, 576, 529, 510, 493, 278, 267, 252, 244, 205, 200, 195, 187, 174, 114, 101, 92]}, "positions_Å": "Mo49 3.65 5.18 12.68; Mo52 4.57 2.54 12.68; Mo64 1.78 2.53 12.68; Al65 3.19 3.52 14.78; C66 4.80 2.38 15.23; H67 5.46 3.01 15.83; H68 5.52 1.88 14.53; H69 4.42 1.55 15.83; C70 1.46 2.66 15.29; H71 0.74 2.14 14.61; H72 0.85 3.42 15.78; H73 1.71 1.87 16.01; C74 3.42 5.44 15.29; H75 2.50 5.76 15.78; H76 4.25 5.47 16.01; H77 3.67 6.29 14.61"}, "reactions": [{"sort": "scission of one of its C–H bonds", "equation": "AlMe₃ → C₃H₈Al* + H*, by C–H scission", "reacting_bonds": {"where_the_path's_search_began": "at a C bonded to one Al and three H, with the molecule's H brought to a Mo atom bonded to ten Mo, and its C to a Mo atom bonded to ten Mo", "bonds_to_break": ["C66–H68"], "pairs_that_the_search_drew_together": ["H68–Mo52", "C66–Mo64"]}, "outcome": "One saddle was found on the path. The product has a lower form, which a learned potential found and DFT relaxed, and the way to it wasn't calculated. The reaction energy is that form's.", "doubts": ["Some of these results are doubtful; see the notes after them."], "values": [{"quantity": "barrier, from the bound molecule to the highest saddle", "eV": {"r²SCAN+rVV10": 0.53, "optB88-vdW": 0.54, "rev-vdW-DF2": 0.49, "RPBE": 0.57}, "agreement": "The slab's 3 methods with dispersion span 0.05 eV, or 9% of r²SCAN+rVV10's value."}, {"quantity": "energy of the highest saddle, from the reactants apart", "eV": {"r²SCAN+rVV10": -1.63, "optB88-vdW": -1.22, "rev-vdW-DF2": -1.36, "RPBE": 0.01}, "agreement": "The slab's 3 methods with dispersion agree on the sign, and span 0.41 eV, or 25% of r²SCAN+rVV10's value."}, {"quantity": "reaction energy with all the products on the surface, from the reactants apart", "eV": {"r²SCAN+rVV10": -3.11, "optB88-vdW": -2.61, "rev-vdW-DF2": -2.76, "RPBE": -1.46}, "agreement": "The slab's 3 methods with dispersion agree on the sign, and span 0.50 eV, or 16% of r²SCAN+rVV10's value. RPBE, without dispersion, has the same sign as r²SCAN+rVV10."}], "states": [{"state": "the path's start", "is": "a minimum", "energy_eV": -2.16, "lengths_Å": {"C66–H68": 1.13, "H68–Mo52": 2.17, "C66–Mo64": 3.65}, "bonded_neighbours_Å": {"Mo52": "H68 2.17, C66 2.56, Al65 2.70, 10 Mo at 2.72 to 3.17", "Mo64": "10 Mo at 2.63 to 3.18", "C66": "H69 1.09, H67 1.09, H68 1.13, Al65 2.02, Mo52 2.56", "H68": "C66 1.13, Mo52 2.17"}, "loewdin_charges_e": {"Mo52": 0.22, "Mo64": 0.09, "C66": -0.8, "H68": 0.14, "mean of all atoms": 0.1}, "work_function_eV": 4.05, "dipole_e_Å": 0.49, "other_bonds_since_the_reactants": "Mo51–Al65, Mo51–C70, Mo52–Al65, Mo52–C66, Mo56–Al65 and Mo56–C74 formed"}, {"state": "the saddle", "is": "a saddle", "energy_eV": -1.63, "lengths_Å": {"C66–H68": 1.68, "H68–Mo52": 1.87, "C66–Mo64": 3.42}, "imaginary_wavenumber_per_cm": 806, "bonded_neighbours_Å": {"Mo52": "H68 1.87, C66 2.29, Al65 2.69, 10 Mo at 2.73 to 3.18", "Mo64": "H68 2.09, 10 Mo at 2.64 to 3.18", "C66": "H67 1.09, H69 1.09, Al65 1.99, Mo52 2.29", "H68": "Mo52 1.87, Mo64 2.09, Mo49 2.09"}, "bader_charges_e": {"Mo52": 0.1, "Mo64": 0.05, "C66": -0.91, "H68": -0.29, "sum over the atoms from the gas": -0.48}, "loewdin_charges_e": {"Mo52": 0.25, "Mo64": 0.13, "C66": -0.75, "H68": -0.05, "mean of all atoms": 0.1}, "work_function_eV": 4.11, "dipole_e_Å": 0.45, "other_bonds_since_the_reactants": "Mo49–H68, Mo51–Al65, Mo51–C70, Mo52–Al65, Mo56–Al65 and Mo56–C74 formed"}, {"state": "the path's end", "is": "a minimum", "energy_eV": -2.56, "lengths_Å": {"C66–H68": 2.4, "H68–Mo52": 3.36, "C66–Mo64": 2.75}, "bonded_neighbours_Å": {"Mo52": "C66 2.15, 10 Mo at 2.60 to 3.16, Al65 2.60", "Mo64": "H68 2.08, 10 Mo at 2.70 to 3.16", "C66": "H67 1.11, H69 1.11, Al65 2.07, Mo52 2.15", "H68": "Mo61 1.83, Mo49 2.08, Mo64 2.08"}, "bader_charges_e": {"Mo52": -0.02, "Mo64": 0.2, "C66": -1.06, "H68": -0.48, "sum over the atoms from the gas": -0.87}, "loewdin_charges_e": {"Mo52": 0.25, "Mo64": 0.23, "C66": -0.84, "H68": -0.21, "mean of all atoms": 0.1}, "work_function_eV": 4.09, "dipole_e_Å": 0.46, "other_bonds_since_the_reactants": "Mo49–H68, Mo51–Al65, Mo51–C70, Mo52–Al65, Mo52–C66, Mo56–Al65, Mo56–C74, Mo61–H68 and 1 more formed"}, {"state": "the settled product", "bonded_neighbours_Å": {"Mo52": "C66 2.24, Al65 2.61, 10 Mo at 2.64 to 3.13", "Mo64": "C66 2.26, 10 Mo at 2.68 to 3.14", "C66": "H69 1.11, H67 1.13, Al65 2.20, Mo52 2.24, Mo64 2.26, Mo63 2.40", "H68": "Mo49 1.93, Mo50 2.03, Mo61 2.03"}, "bader_charges_e": {"Mo52": -0.15, "Mo64": 0.23, "C66": -1.12, "H68": -0.5}, "loewdin_charges_e": {"Mo52": 0.21, "Mo64": 0.24, "C66": -0.86, "H68": -0.24, "mean of all atoms": 0.1}, "work_function_eV": 4.36, "dipole_e_Å": 0.3}], "positions_Å": {"the saddle": "Mo49 3.62 5.16 12.59; Mo51 5.42 -0.04 12.69; Mo52 4.52 2.58 12.69; Mo56 7.29 2.60 12.69; Mo64 1.78 2.57 12.58; Al65 5.85 1.65 14.83; C66 4.23 2.80 14.96; H67 3.36 2.33 15.43; H68 3.26 3.47 13.76; H69 4.41 3.78 15.42; C70 5.58 -0.28 15.30; H71 5.40 -1.13 14.60; H72 4.70 -0.32 15.96; H73 6.47 -0.59 15.85; C74 7.57 2.54 15.30; H75 8.32 2.99 14.59; H76 7.33 3.37 15.96; H77 8.17 1.79 15.85", "the settled product": "Mo49 3.65 5.12 12.59; Mo50 6.34 -2.60 12.58; Mo51 5.52 -0.09 12.75; Mo52 4.52 2.56 12.58; Mo56 7.24 2.56 12.62; Mo61 0.91 5.12 12.60; Mo63 2.73 0.02 12.63; Mo64 1.80 2.58 12.64; Al65 5.27 1.74 14.94; C66 3.20 1.77 14.21; H67 3.08 0.73 14.65; H68 2.35 6.02 13.71; H69 2.61 2.41 14.89; C70 5.57 -0.26 15.24; H71 5.70 -1.18 14.63; H72 4.73 -0.52 15.89; H73 6.48 -0.20 15.84; C74 5.67 2.68 16.60; H75 5.18 2.21 17.46; H76 6.75 2.69 16.80; H77 5.34 3.73 16.55"}, "notes_on_the_results": {"doubts": ["Another proposed path, which might be lower, came to nothing in DFT. It reacted in another way first."]}}, {"sort": "scission of its Al–Me bond", "equation": "AlMe₃ → AlMe₂* + Me*", "reacting_bonds": {"where_the_path's_search_began": "with the molecule's Al brought to a Mo atom bonded to ten Mo, and its C to a Mo atom bonded to ten Mo", "bonds_to_break": ["Al65–C70"], "pairs_that_the_search_drew_together": ["Al65–Mo52", "C70–Mo64"]}, "outcome": "One saddle was found on the path.", "doubts": ["Some of these results are doubtful; see the notes after them."], "values": [{"quantity": "barrier, from the bound molecule to the highest saddle", "eV": {"r²SCAN+rVV10": 0.1, "optB88-vdW": 0.03, "rev-vdW-DF2": 0.06, "RPBE": -0.07}, "agreement": "The slab's 3 methods with dispersion span 0.07 eV, about a value near zero. RPBE, without dispersion, has the opposite sign to r²SCAN+rVV10."}, {"quantity": "energy of the highest saddle, from the reactants apart", "eV": {"r²SCAN+rVV10": -2.06, "optB88-vdW": -1.73, "rev-vdW-DF2": -1.79, "RPBE": -0.63}, "agreement": "The slab's 3 methods with dispersion agree on the sign, and span 0.33 eV, or 16% of r²SCAN+rVV10's value. RPBE, without dispersion, has the same sign as r²SCAN+rVV10."}, {"quantity": "reaction energy with all the products on the surface, from the reactants apart", "eV": {"r²SCAN+rVV10": -2.7, "optB88-vdW": -2.25, "rev-vdW-DF2": -2.39, "RPBE": -1.15}, "agreement": "The slab's 3 methods with dispersion agree on the sign, and span 0.45 eV, or 17% of r²SCAN+rVV10's value. RPBE, without dispersion, has the same sign as r²SCAN+rVV10."}], "states": [{"state": "the saddle", "is": "a saddle", "energy_eV": -2.06, "lengths_Å": {"Al65–C70": 2.12, "Al65–Mo52": 2.78, "C70–Mo64": 2.45}, "imaginary_wavenumber_per_cm": 86, "bonded_neighbours_Å": {"Mo52": "10 Mo at 2.65 to 3.15, Al65 2.78", "Mo64": "C70 2.45, 10 Mo at 2.69 to 3.18, Al65 2.74", "Al65": "C66 1.97, C74 2.05, C70 2.12, Mo64 2.74, Mo49 2.78, Mo52 2.78", "C70": "H72 1.09, H73 1.10, H71 1.11, Al65 2.12, Mo64 2.45"}, "loewdin_charges_e": {"Mo52": 0.15, "Mo64": 0.22, "Al65": 0.52, "C70": -0.82, "mean of all atoms": 0.1}, "work_function_eV": 4.35, "dipole_e_Å": 0.3, "other_bonds_since_the_reactants": "Mo49–Al65 and Mo49–C74 formed"}, {"state": "the path's end", "is": "a minimum", "energy_eV": -2.7, "lengths_Å": {"Al65–C70": 4.7, "Al65–Mo52": 2.72, "C70–Mo64": 2.29}, "bonded_neighbours_Å": {"Mo52": "10 Mo at 2.61 to 3.25, Al65 2.72", "Mo64": "C70 2.29, 10 Mo at 2.67 to 3.18", "Al65": "C66 1.96, C74 2.10, Mo52 2.72, Mo53 2.75, Mo49 2.77, Mo56 3.20", "C70": "H73 1.11, H71 1.12, H72 1.12, Mo64 2.29, Mo60 2.42, Mo61 2.43"}, "bader_charges_e": {"Mo52": -0.33, "Mo64": 0.2, "Al65": 1.71, "C70": -0.56, "sum over the atoms from the gas": -0.29}, "loewdin_charges_e": {"Mo52": 0.11, "Mo64": 0.22, "Al65": 0.28, "C70": -0.79, "mean of all atoms": 0.1}, "work_function_eV": 4.3, "dipole_e_Å": 0.34, "other_bonds_since_the_reactants": "Mo49–Al65, Mo49–C74, Mo49–H77, Mo53–Al65, Mo56–Al65, Mo60–C70 and Mo61–C70 formed"}], "notes_on_the_results": {"doubts": ["Another proposed path, which might be lower, came to nothing in DFT. It reacted in another way first."]}}], "rates": {"about": "Rates are by transition-state theory, from each named method's energies on r²SCAN+rVV10's structures, with a value for each temperature. The spread is the range of the methods' logarithms. rev-vdW-DF2 and optB88-vdW are close kin, so their agreement shows little. Gases are ideal, with their translation, rigid rotation, symmetry number and spin. Calculated vibrations are r²SCAN+rVV10's harmonic ones, of the whole molecule and of the surface's light atoms that it engages. A small imaginary one counts as real, and any under 50 cm⁻¹ is raised to that. Estimated vibrations come from a rule of ours, which turns a gas's rigid motions into soft vibrations and is fitted to calculated ones, so their prefactors are only typical ones. On 919 calculated states, most of them outside that fit, it misses the free energy's thermal part by 12% on average (about 13-fold in a rate at 280 °C), and by far more with bulky ligands, so it's shifted to match a like calculated state where there is one. Every site is taken to cover 0.2 nm², to match the calculated one, to ignore its neighbours and to trap each molecule that strikes it while it's empty. Desorption follows from that by detailed balance. “At once” marks a constant over kT/h, about 10¹³ s⁻¹, where this theory fails and no spread is given. A reaction's rate is how fast an unreacted site is converted for good, if that were its only reaction. A product can fall back until its by-product leaves, or until a further step uses it up, which is assumed to take a second. Only the time that a site spends unreacted is counted, so a rate can exceed that step's. An H atom that splits off an arriving molecule on a metal is assumed not to return. The rate includes the wait for a molecule, so it can't exceed the collisions, and methods that all reach that limit may still differ on the barrier. Tunnelling, other conformers and a weakly bound molecule's free gliding are left out, so the spread isn't the whole error. These are single steps on an ideal face, and not rates of growth.", "celsius": [150, 250, 350, 450], "gas_pressure_Pa": 10, "log10_collisions_with_a_site_per_second": [4.5, 4.4, 4.4, 4.4], "the_whole_molecule": {"vibrations": "calculated", "entropy_of_adsorption_J_per_mol_K_at_250_C_and_1_bar": -218, "desorption": {"log10_prefactor_per_second_at_250_C": 19.6, "arrhenius_activation_energy_eV_at_250_C": {"r²SCAN+rVV10": 2.14, "rev-vdW-DF2": 1.83, "optB88-vdW": 1.74}, "log10_rate_constant_per_second": {"r²SCAN+rVV10": [-5.9, -1.0, 2.3, 4.6], "rev-vdW-DF2": [-2.3, 1.9, 4.8, 6.8], "optB88-vdW": [-1.2, 2.8, 5.5, 7.4], "spread": [4.7, 3.8, 3.2, 2.8]}}, "log10_share_of_sites_taken_if_it_did_not_react": {"r²SCAN+rVV10": [0.0, 0.0, 0.0, -0.4], "rev-vdW-DF2": [0.0, 0.0, -0.5, -2.4], "optB88-vdW": [0.0, 0.0, -1.1, -3.0], "spread": [0.0, 0.0, 1.1, 2.6]}}, "reactions": [{"equation": "AlMe₃ → C₃H₈Al* + H*, by C–H scission", "vibrations": "calculated and estimated", "over_its_transition_state_from_the_bound_molecule": {"log10_prefactor_per_second_at_250_C": 13.6, "arrhenius_activation_energy_eV_at_250_C": {"r²SCAN+rVV10": 0.5, "rev-vdW-DF2": 0.46, "optB88-vdW": 0.51}, "log10_rate_constant_per_second": {"r²SCAN+rVV10": [7.7, 8.9, 9.6, 10.2], "rev-vdW-DF2": [8.2, 9.2, 9.9, 10.4], "optB88-vdW": [7.6, 8.7, 9.5, 10.1], "spread": [0.6, 0.5, 0.4, 0.3]}}, "log10_reverse_rate_constant_per_second": {"r²SCAN+rVV10": [-5.1, -1.7, 0.6, 2.2], "rev-vdW-DF2": [-4.2, -1.0, 1.2, 2.8], "optB88-vdW": [-4.0, -0.8, 1.3, 2.9], "spread": [1.1, 0.9, 0.7, 0.7]}, "log10_chance_that_a_colliding_molecule_reacts_before_it_leaves": {"r²SCAN+rVV10": [0.0, 0.0, 0.0, 0.0], "rev-vdW-DF2": [0.0, 0.0, 0.0, 0.0], "optB88-vdW": [0.0, 0.0, 0.0, 0.0], "spread": [0.0, 0.0, 0.0, 0.0]}, "log10_rate_per_site_per_second_if_it_were_the_only_reaction": {"r²SCAN+rVV10": [4.5, 4.4, 4.4, 4.4], "rev-vdW-DF2": [4.5, 4.4, 4.4, 4.4], "optB88-vdW": [4.5, 4.4, 4.4, 4.4], "spread": [0.0, 0.0, 0.0, 0.0]}}, {"equation": "AlMe₃ → AlMe₂* + Me*", "vibrations": "calculated", "over_its_transition_state_from_the_bound_molecule": {"log10_prefactor_per_second_at_250_C": 13.6, "log10_rate_constant_per_second": {"r²SCAN+rVV10": [12.2, 12.5, 12.7, 12.8], "rev-vdW-DF2": [12.6, 12.8, 13.0, 13.1], "optB88-vdW": ["at once", "at once", "at once", "at once"]}}, "log10_rate_per_site_per_second_if_it_were_the_only_reaction": {"r²SCAN+rVV10": [4.5, 4.4, 4.4, 4.1], "rev-vdW-DF2": [4.5, 4.4, 4.3, 2.3], "optB88-vdW": [4.5, 4.4, 3.7, 1.4], "spread": [0.0, 0.0, 0.7, 2.7]}}]}, "notes_on_the_results": {"doubts": ["The search for poses also met a reacted state (AlMe₃ → AlCH₃* + CH₃* + CH₃*) at about -3.4 eV in r²SCAN+rVV10, below the bound molecule and every product on the surface that is given. No path to it is given, so the molecule may be held more firmly than these values and rates suggest."]}, "run_times": ["placing of the adsorbate's starts, by geometry alone: 2 s on 4 vCPUs (Intel Xeon).", "relaxations with a learned potential, and not DFT, 2 runs (77 atoms): 3 to 31 s each on one shared H100.", "anneals by molecular dynamics, and relaxations with a learned potential, and not DFT, 3 runs (77 atoms): 21 to 75 s each on one shared H100.", "search for poses with the learned potential PET-MAD-S 1.6.0 and D3 (77 atoms): 596 s on 16 vCPUs (AMD EPYC).", "r²SCAN+rVV10 relaxation, with the learned potential PET-MAD choosing the steps, 8 runs (64 to 77 atoms): 118 to 1,674 s each on 16 vCPUs (AMD EPYC, Intel Xeon).", "r²SCAN+rVV10 single point, with a search for lower electronic states, 10 runs (64 to 77 atoms): 586 to 1,872 s each on 16 vCPUs (AMD EPYC, Intel Xeon).", "r²SCAN+rVV10 relaxation of a molecule in the DFT code, with the learned potential PET-MAD choosing the steps (13 atoms): 24 s on 8 vCPUs (AMD EPYC).", "r²SCAN+rVV10 single point of a molecule in the DFT code, with a search for lower electronic states (13 atoms): 30 s on 8 vCPUs (AMD EPYC).", "search for the step's paths with the learned potential PET-MAD and D3(BJ), 2 runs (77 atoms): 648 to 1,169 s each on 32 vCPUs (AMD EPYC).", "r²SCAN+rVV10 search for saddles and their ends in the DFT code, with the learned potential PET-MAD choosing the steps, 2 runs (77 atoms): 3,584 to 4,356 s each on 32 vCPUs (AMD EPYC).", "rev-vdW-DF2 single point of a molecule in the DFT code, with a search for lower electronic states (13 atoms): 16 s on 8 vCPUs (AMD EPYC).", "optB88-vdW single point of a molecule in the DFT code, with a search for lower electronic states (13 atoms): 21 s on 8 vCPUs (AMD EPYC).", "RPBE single point of a molecule in the DFT code, with a search for lower electronic states (13 atoms): 23 s on 8 vCPUs (Intel Xeon).", "rev-vdW-DF2 single point, with a search for lower electronic states, 3 runs (64 to 77 atoms): 302 to 592 s each on 16 vCPUs (AMD EPYC, Intel Xeon).", "optB88-vdW single point, with a search for lower electronic states, 3 runs (64 to 77 atoms): 237 to 423 s each on 16 vCPUs (AMD EPYC).", "RPBE single point, with a search for lower electronic states, 3 runs (64 to 77 atoms): 231 to 948 s each on 16 vCPUs (AMD EPYC, Intel Xeon).", "rev-vdW-DF2 single points on 3 structures in the DFT code, with a search for lower electronic states, 2 runs (77 atoms): 894 to 1,550 s each on 16 vCPUs (AMD EPYC, Intel Xeon).", "optB88-vdW single points on 3 structures in the DFT code, with a search for lower electronic states, 2 runs (77 atoms): 859 to 2,885 s each on 16 vCPUs (AMD EPYC, Intel Xeon).", "RPBE single points on 3 structures in the DFT code, with a search for lower electronic states, 2 runs (77 atoms): 1,004 to 1,091 s each on 16 vCPUs (AMD EPYC).", "r²SCAN+rVV10 force constants by finite differences in the DFT code, 9 runs (77 atoms): 996 to 3,748 s each on 16 vCPUs (AMD EPYC, Intel Xeon).", "r²SCAN+rVV10 force constants by finite differences in the DFT code (13 atoms): 351 s on 8 vCPUs (AMD EPYC)."]}